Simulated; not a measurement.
{"subject": "Segregation of Mg in place of Si to the (110) twin boundary of NiSi (MnP type)", "series": ["Guests in place of Si at the (110) twin boundary of NiSi (MnP type), in which the guest changes", "Mg in place of Si at the grain boundaries of NiSi (MnP type), in which the boundary changes"], "method": "Plane-wave PAW r²SCAN, at a cutoff of 480 eV, with no spin–orbit coupling, zero-point energy or entropy. The periodic cell has 144 sites and one guest for every 0.68 nm² of the boundary, 8.3 Å from its images. Its size is fixed, and its second boundary, whose atoms are held, is 12.5 Å away. The learned potential PET-MAD proposed forms at the boundary from 42 starts. r²SCAN relaxed 5 of those forms, mostly the likeliest to be lowest. The perfect crystal, in a cell of 96 sites, was searched likewise. Throughout, the perfect crystal included, the guest replaces one Si atom. It may prefer another sort of site, which isn't compared here. A guest beside a vacancy wasn't tried, and a large one may lie lower there. Relaxations ran to 0.015 eV/Å, looser than the program's default, on 6 k-points with a Gaussian smearing of 0.25 eV. Each energy is a single point on 36 k-points, at a smearing of 0.15 eV, with a search for lower electronic states, extrapolated to no smearing. In those the program solves a few k-points and interpolates to the rest, which isn't its default, and the search's trials take a coarser mesh. The other cells' meshes are about as dense. The other methods are such single points on r²SCAN's lowest structures, scaled to their own volume of NiSi: PBEsol (360 eV, lengths × 0.9978) and RPBE (360 eV, lengths × 1.0162). Neighbours are an element's atoms up to 1.25 times as far as its nearest. A segregation energy is a form's energy less that of the guest's lowest form in the perfect crystal, so a negative one means that the boundary binds it. Whether the guest would dissolve or precipitate isn't tested.", "known_errors": "In our tests on 6 cases in conducting compounds, twice the area moved the lowest segregation energy by 0.03 eV on average (3% of the mean size, and at most 0.05 eV), and the change in the work of separation by 0.02 eV on average (2% of the mean size, and at most 0.03 eV). Harder searches on other potentials found a form over 0.05 eV lower, in the bulk or at the boundary, in 1 of 20 random cases, and on the faces in 1 of 20. The wider cells were of NiAl, RuAl and TiN, the searches were in those, ZrN and TaN, and neither had a silicide or an antisite.", "lab_check": "Too few measurements could be compared to pass or fail our segregation energies in conducting compounds. Against the only one, a loosely measured free energy in NiAl, r²SCAN bound the guest too strongly, by 438% of the measured size.", "clean_boundary": {"method": "r²SCAN", "crystal": "MnP type", "disorientation_deg": 66.63, "energy_J_m2": 0.647, "excess_volume_A": -0.05, "work_of_separation_J_m2": 3.24, "roomiest_hole_radius_A": 1.94, "roomiest_hole_radius_in_the_bulk_A": 1.93, "repeat_in_coincidence_cells": 1, "found_by": "A search of 999 trials on interatomic potentials, ranked by the learned PET-MAD, varied the grains' slide, the boundary's number of atoms and its repeat, at the crystal's composition. r²SCAN relaxed the lowest candidates, and this is the lowest of those that ended soundly, or the simplest that ties with it."}, "in_the_perfect_crystal": [{"form": "in place of Si", "r²SCAN": {"site_without_the_guest": {"neighbours": "6 Ni at a mean 2.34 Å and 4 Si at a mean 2.91 Å", "Voronoi_volume_A3": 12.3}, "guest_to_neighbours_A": {"Ni": [2.43, 2.43, 2.47, 2.49, 2.49, 2.58], "Si": [2.73, 2.73, 2.97, 3.0, 3.14, 3.14, 3.35, 3.35]}, "guest_Voronoi_volume_A3": 13.8, "largest_move_of_the_host_A": 0.22, "guest_Bader_charge_e": 1.59}}], "at_the_boundary": [{"form": "in place of Si, 0.4 Å from the plane (the tightest site)", "such_places_per_nm2": 5.88, "r²SCAN": {"site_without_the_guest": {"neighbours": "7 Ni at a mean 2.44 Å and 3 Si at a mean 2.59 Å", "Voronoi_volume_A3": 11.8}, "guest_to_neighbours_A": {"Ni": [2.46, 2.47, 2.48, 2.5, 2.54, 2.73, 2.75], "Si": [2.55, 2.64, 2.74, 3.06]}, "guest_Voronoi_volume_A3": 13.2, "largest_move_of_the_host_A": 0.21, "guest_Bader_charge_e": 1.6, "segregation_energy_eV": -0.41}}, {"form": "in place of Si, 1.9 Å from the plane", "such_places_per_nm2": 5.88, "r²SCAN": {"site_without_the_guest": {"neighbours": "6 Ni at a mean 2.33 Å and 3 Si at a mean 2.80 Å", "Voronoi_volume_A3": 12.0}, "guest_to_neighbours_A": {"Ni": [2.39, 2.41, 2.48, 2.5, 2.53, 2.57], "Si": [2.69, 2.75, 2.98, 2.99, 3.07, 3.08, 3.18, 3.27]}, "guest_Voronoi_volume_A3": 13.5, "largest_move_of_the_host_A": 0.3, "guest_Bader_charge_e": 1.59, "segregation_energy_eV": -0.05}}, {"form": "in place of Si, 2.2 Å from the plane (the roomiest site)", "such_places_per_nm2": 5.88, "r²SCAN": {"site_without_the_guest": {"neighbours": "6 Ni at a mean 2.36 Å and 4 Si at a mean 2.88 Å", "Voronoi_volume_A3": 12.5}, "guest_to_neighbours_A": {"Ni": [2.42, 2.44, 2.49, 2.52, 2.53, 2.61], "Si": [2.73, 2.77, 2.95, 2.96, 3.04, 3.12, 3.39]}, "guest_Voronoi_volume_A3": 13.9, "largest_move_of_the_host_A": 0.23, "guest_Bader_charge_e": 1.59, "segregation_energy_eV": 0.0}}, {"form": "in place of Si, 3.3 Å from the plane", "such_places_per_nm2": 5.88, "r²SCAN": {"site_without_the_guest": {"neighbours": "6 Ni at a mean 2.34 Å and 4 Si at a mean 2.88 Å", "Voronoi_volume_A3": 12.2}, "guest_to_neighbours_A": {"Ni": [2.41, 2.46, 2.47, 2.47, 2.5, 2.6], "Si": [2.65, 2.79, 2.91, 2.97, 3.07, 3.12]}, "guest_Voronoi_volume_A3": 13.6, "largest_move_of_the_host_A": 0.26, "guest_Bader_charge_e": 1.59, "segregation_energy_eV": 0.01}}, {"form": "in place of Si, 1.0 Å from the plane", "such_places_per_nm2": 5.88, "r²SCAN": {"site_without_the_guest": {"neighbours": "5 Ni at a mean 2.30 Å and 3 Si at a mean 2.55 Å", "Voronoi_volume_A3": 12.1}, "guest_to_neighbours_A": {"Ni": [2.37, 2.39, 2.42, 2.44, 2.49], "Si": [2.54, 2.61, 2.63, 3.16]}, "guest_Voronoi_volume_A3": 13.2, "largest_move_of_the_host_A": 0.17, "guest_Bader_charge_e": 1.58, "segregation_energy_eV": 0.35}}], "lowest_form": {"segregation_energy_eV": {"r²SCAN": -0.41, "PBEsol": -0.38, "RPBE": -0.38}, "agreement": "The methods agree on the sign. In r²SCAN, PBEsol and RPBE the boundary binds the guest. They span 0.03 eV, or 7% of the largest."}, "cohesion": {"method": "The cell is parted at a cut whose work is within 3% of the least that was found for the clean boundary, by 13 Å of vacuum, with a dipole correction, and relaxed. The change in the work of separation is the guest's energy on the faces less that in its lowest form at the boundary (Rice and Wang's measure), so a positive one strengthens it and a negative one embrittles it. This is ideal brittle parting, with no plasticity, and it matters only as far as the guest gathers there. r²SCAN relaxed 5 of the potential's forms on the faces.", "lab_check": "Too few measurements could be compared to pass or fail our changes to cohesion in conducting compounds. r²SCAN had the right sign for 0 of 2 guests that mechanical tests find to strengthen NiAl's boundaries, or for 2 of 2 with the guest left where the cut finds it. No other compound was checked.", "doubts": ["Some of these results are doubtful; see the notes after them."], "with_the_guest_in_its_lowest_form_on_or_just_under_either_face": {"form": "in the outermost plane of a face that ends in Ni and Si, with one Si site left empty 1.6 Å away", "r²SCAN": {"site_without_the_guest": {"neighbours": "5 Ni at a mean 2.28 Å and 3 Si at a mean 2.56 Å"}, "guest_off_that_site_A": 1.61, "guest_to_neighbours_A": {"Ni": [2.61, 2.72, 2.73, 2.76], "Si": [2.64, 2.73, 2.78, 2.86]}, "largest_move_of_the_host_A": 1.76, "guest_Bader_charge_e": 1.58, "change_in_work_function_eV": -0.47, "segregation_energy_eV": -0.89}, "change_in_work_of_separation_eV_per_guest": {"r²SCAN": -0.49, "PBEsol": -0.64, "RPBE": -0.37}, "at_this_coverage": {"r²SCAN": {"J_m2": -0.12, "percent_of_the_clean_work": -3.6}}, "agreement": "The methods agree on the sign. In r²SCAN, PBEsol and RPBE it lowers the work of separation of the boundary. They span 0.27 eV, or 42% of the largest."}, "with_the_guest_left_where_that_cut_finds_it": {"form": "0.6 Å beyond the outermost plane of a face that ends in Ni and Si, with one Si site left empty on the other face", "r²SCAN": {"site_without_the_guest": {"neighbours": "4 Ni at a mean 2.40 Å and 2 Si at a mean 2.50 Å"}, "guest_to_neighbours_A": {"Ni": [2.45, 2.58, 2.71], "Si": [2.69, 2.82, 3.06, 3.34]}, "largest_move_of_the_host_A": 0.25, "guest_Bader_charge_e": 1.48, "change_in_work_function_eV": -0.57, "segregation_energy_eV": -0.71}, "change_in_work_of_separation_eV_per_guest": {"r²SCAN": -0.31, "PBEsol": -0.49, "RPBE": -0.27}, "at_this_coverage": {"r²SCAN": {"J_m2": -0.07, "percent_of_the_clean_work": -2.3}}, "agreement": "The methods agree on the sign. In r²SCAN, PBEsol and RPBE it lowers the work of this parting, which isn't the easiest. They span 0.22 eV, or 45% of the largest."}, "notes_on_the_results": {"doubts": ["A form that counts on the faces moves three or more of the host's atoms by over 0.6 Å in this narrow cell, so its energy may depend on the coverage. ", "So its faces are metastable, and the value of a guest that disturbs them is unsure by up to about 0.3 eV."]}}, "structure": {"about": "The lowest form at the boundary, relaxed in r²SCAN, in Å, from the guest outwards. The boundary is normal to z.", "cell": [[5.569, 6.108, 0.0], [-5.569, 6.108, 0.0], [0.0, 0.0, 25.082]], "atoms": "Mg 0.00 0.00 0.00; Ni 1.68 -1.61 -0.78; Ni -1.33 1.87 -0.92; Ni -0.62 -2.34 0.56; Ni 2.28 0.90 0.51; Ni -0.58 -0.37 -2.45; Si -1.96 -0.69 1.48; Si 0.88 2.45 -0.46; Ni -1.25 1.57 1.85; Si 0.97 0.92 2.39; Ni 1.53 -1.37 1.83; Si -1.74 -2.07 -1.42; Si 2.75 0.26 -1.72; Si -2.74 0.28 -1.76; Si 0.05 1.83 -2.76; Ni -0.56 -0.52 3.30; Ni -3.33 0.82 0.48; Si 0.97 -1.81 -3.14; Si 0.88 -3.70 -0.46; Si 0.03 -2.82 2.75; Si 3.65 -0.62 1.45; Ni -0.57 3.92 0.50; Ni 1.56 0.41 -3.71; Ni 2.26 2.59 -2.35; Si -2.70 3.06 0.90; Si -2.73 -3.05 0.94; Si -0.01 3.30 2.75; Ni -3.96 -1.49 -0.81; Si -1.80 4.02 -1.47; Si -1.89 -0.32 -4.24; Ni -1.23 -2.57 -3.69; Ni -1.26 -4.41 -0.86; Si -1.81 1.21 4.14; Ni -4.09 -1.36 1.84; Ni 2.23 2.62 3.26; Ni 2.21 -3.55 -2.39; Si -2.78 -1.26 3.78; Si 2.80 -1.25 3.76; Ni 1.55 0.47 4.65; Ni -1.18 -4.57 1.82; Si 0.01 -4.27 -2.79; Ni -1.22 3.53 -3.68; Ni -0.55 1.37 -5.04; Si -4.59 0.90 2.42; Ni 2.24 -3.49 3.25; Si 0.98 4.30 -3.14; Si -5.49 0.01 0.06; Ni -4.03 0.42 -3.72; Ni -1.24 -2.66 4.69; Ni 5.03 -0.39 -2.28; Si 3.73 -0.32 -4.17; Si 0.03 -0.95 5.56; Si 3.75 1.22 4.13; Si -2.75 2.12 -4.60; Si 2.82 2.12 -4.59; Ni 2.23 -1.75 -5.10; Si 0.94 2.72 5.16; Ni -1.24 3.45 4.70; Ni 5.01 -0.51 3.35; Si 0.97 -0.03 -5.98; Si 0.04 -2.46 -5.59; Ni -4.02 0.47 4.67; Si 0.95 -3.39 5.16; Ni -0.55 1.30 6.09; Ni -3.35 -1.75 -5.12; Ni 2.23 -1.68 6.03; Ni -1.23 -0.74 -6.50; Si 0.03 3.64 -5.59; Ni -0.56 -4.73 -5.05; Ni 1.55 2.24 -6.51; Ni -3.34 -1.69 6.03; Si -2.75 0.59 6.57; Si 2.81 0.58 6.56; Si -1.82 1.51 -6.95; Si -4.61 -0.02 -5.98; Si 0.03 5.16 5.58; Ni -1.23 -0.82 7.49; Ni 1.55 -3.86 -6.52; Ni -0.56 -4.81 6.09; Si -1.82 3.02 6.96; Ni 4.33 -0.74 -6.47; Si -1.82 -3.09 6.96; Ni 1.55 2.30 7.45; Si 3.75 1.51 -6.96; Si 0.96 -1.55 7.94; Si -2.74 -2.17 -7.41; Ni 2.24 0.09 -7.89; Si 2.83 -2.16 -7.40; Ni -0.55 -2.89 -7.86; Si 0.05 0.88 8.38; Si 0.05 -0.66 -8.43; Ni -0.55 3.22 -7.85; Ni 1.55 -3.80 7.45; Ni -3.34 0.09 -7.89; Ni 4.33 -0.82 7.50; Si 0.99 1.81 -8.78; Ni 2.23 0.16 8.83; Si 0.96 4.56 7.94; Ni -1.22 1.07 -9.18; Ni -0.55 -2.96 8.87; Ni -0.55 3.14 8.87; Ni -3.33 0.16 8.83; Ni 1.55 -2.07 -9.32; Si 0.99 -4.30 -8.78; Si 0.05 -5.22 8.38; Si -1.80 -1.25 9.76; Si 0.04 5.44 -8.41; Si -2.75 2.39 9.40; Si 2.82 2.39 9.40; Ni 4.35 1.07 -9.19; Ni 1.54 4.04 -9.32; Si -1.79 -2.75 -9.82; Ni -1.24 0.98 10.30; Ni 1.56 -1.99 10.17; Si -2.73 -0.36 -10.12; Si 2.84 -0.36 -10.12; Si -1.79 3.36 -9.81; Si 3.77 -1.24 9.76; Ni -0.57 -1.00 -10.75; Si 1.00 0.30 10.79; Ni 1.56 4.12 10.17; Ni 2.28 1.90 -10.72; Si 0.13 1.18 -11.08; Ni 4.33 0.98 10.30; Ni -3.29 1.90 -10.72; Si 0.06 2.69 11.10; Si 0.06 -3.42 11.10; Si -4.57 0.30 10.79; Ni -0.51 -1.16 11.70; Ni -0.57 5.11 -10.75; Si 0.93 -2.52 -11.64; Ni 2.22 2.05 11.73; Si 0.13 -4.93 -11.08; Ni 1.58 -0.30 -12.04; Si 0.93 3.59 -11.64; Ni -3.35 2.05 11.73; Ni -1.20 2.75 -12.06; Si -2.66 -1.88 12.06; Si 2.91 -1.88 12.06; Ni -1.20 -3.35 -12.06; Si -1.86 0.53 -12.46; Ni -3.99 -0.30 -12.04; Ni -0.51 4.95 11.70; Si 3.71 0.53 -12.46"}, "run_times": ["relaxations with the learned potential PET-MAD, which propose the guest's sites, 3 runs (96 to 144 atoms): 33 to 519 s each on 16 vCPUs (AMD EPYC, Intel Xeon).", "r²SCAN relaxation, 18 runs (96 to 144 atoms): 98 to 549 s each on 8 vCPUs (AMD EPYC, Intel Xeon).", "r²SCAN single point, with a search for lower electronic states, in the DFT code, 2 runs (96 atoms): 336 to 531 s each on 8 vCPUs (AMD EPYC).", "PBEsol stresses of the perfect crystal, for its lattice, in the DFT code (8 atoms): 54 s on 16 vCPUs (AMD EPYC).", "PBEsol single point, with a search for lower electronic states, in the DFT code, 2 runs (96 atoms): 165 to 220 s each on 8 vCPUs (AMD EPYC).", "RPBE stresses of the perfect crystal, for its lattice, in the DFT code (8 atoms): 49 s on 16 vCPUs (AMD EPYC).", "RPBE single point, with a search for lower electronic states, in the DFT code, 2 runs (96 atoms): 156 to 230 s each on 8 vCPUs (AMD EPYC).", "r²SCAN single point, with a search for lower electronic states, in the DFT code, 6 runs (144 atoms): 33 to 69 s each on one H200.", "r²SCAN single point, with a search for lower electronic states, in the DFT code, 2 runs (144 atoms): 37 to 39 s each on one H100.", "PBEsol single point, with a search for lower electronic states, in the DFT code, 4 runs (144 atoms): 25 to 31 s each on one H200.", "PBEsol single point, with a search for lower electronic states, in the DFT code (144 atoms): 23 s on one H100.", "RPBE single point, with a search for lower electronic states, in the DFT code, 4 runs (144 atoms): 23 to 36 s each on one H200.", "RPBE single point, with a search for lower electronic states, in the DFT code (144 atoms): 23 s on one H100.", "r²SCAN single point, with a search for lower electronic states, in the DFT code (144 atoms): 649 s on 16 vCPUs (AMD EPYC)."]}